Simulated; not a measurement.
{"material": "Cu(001) on SiC(10−10) (4H structure)", "family": "metal films on covalent crystals", "design": {"metal": "Cu(001)", "substrate": "4H-SiC(10-10)"}, "interface": "Cu(001) on SiC(10−10) (4H structure)", "metal_structure": "fcc", "model": "A clean film on a clean face, at 0 K. It is strained to a common cell with at least six of its atoms to a layer, and never to a smaller one or a multiple of that, even where the two lattices match, so it usually meets the face at many different sites. The work of adhesion is the work to part them, or twice the metal's surface energy if that is less. The contact angle follows from it by the Young–Dupré equation.", "method": "r²SCAN+rVV10 with PAW at 450 eV, in the DFT code. The learned potential PET-MAD searched for the face's reconstruction and the film's placing, and DFT relaxed the lowest that it found, with the ceramic's lower half held and the film's outer layers rigid. There is no dipole correction. Each material's crystal and surface energy, and an insulator's band edges, were calculated once beforehand, and aren't among this design's timed runs.", "check_against_measurements": {"summary": "This method failed its check. The work of adhesion was compared with published wetting, mostly read at second hand. Nearly all is of liquid drops, whose works were divided by 0.78, the median ratio of the liquids' measured tensions to the calculated surface energies. On 27 pairs, changes were 0.65 J/m² off, where 0.45 was allowed and predicting none gives 0.61, and the values were 0.7 J/m² too high on average, perhaps because the measured faces were oxidised. Changes of metal on one crystal were 0.44 off, against 0.70, and changes of crystal 0.92, against 0.36. The angle was not scored, and the height and the barrier are unchecked. Only six of the listed crystals were compared, and no film of Sb, Bi or a compound.", "properties": {}}, "work_of_adhesion_J_per_m2": 2.94, "work_to_part_J_per_m2": 2.94, "work_to_part_before_sides_relax_J_per_m2": 3.69, "work_to_part_by_PET_MAD_J_per_m2": 2.66, "given_back_as_sides_relax_J_per_m2": {"film": 0.28, "ceramic": 0.46}, "contact_angle_degrees": 63, "metal_surface_energy_J_per_m2": 2.02, "ceramic_surface_energy_mean_of_both_faces_J_per_m2": 3.38, "first_layer_above_highest_ceramic_atom_angstrom": 1.55, "first_layer_to_nearest_ceramic_atom": {"Cu–Si": {"least_angstrom": 2.26, "mean_angstrom": 2.57, "film_atoms": 14, "film_atoms_near_the_least": 10, "near_means_within_angstrom": 0.35}, "Cu–C": {"least_angstrom": 1.92, "mean_angstrom": 2.42, "film_atoms": 14, "film_atoms_near_the_least": 7, "near_means_within_angstrom": 0.35}}, "in_the_top_angstrom_of_a_cell_of_the_bare_face": "3 C and 3 Si", "area_angstrom2": 92.9, "film_principal_strains": [0.0483, -0.002], "angle_as_laid_between_film_shortest_in_plane_bond_and_face_shortest_repeat_degrees": 33.2, "k_mesh": [3, 3, 1], "electron_barrier_with_HSE06_edges_eV": 1.76, "ceramic_HSE06_gap_on_its_mesh_eV": 3.14, "barrier_range_over_the_middle_atoms_eV": 0.76, "barrier_definition": "The bulk's HSE06 conduction edge, lined up on the electrostatic potential at the slab's middle atoms, less the slab's r²SCAN+rVV10 Fermi level. The range is the span of those atoms' line-ups. That span is between single sites of a thin, relaxed slab, and isn't the mean's error. In 173 test designs the innermost atoms alone moved the mean by at most about 0.25 eV.", "bulk_HSE06_and_r2SCAN_edges_seconds_on_16_CPUs": 20, "crystals": ["SiC is indexed in P63mc, with a = 3.075 Å, c = 10.067 Å, as DFT relaxed it. It started from the Materials Project's entry mp-11714, which PET-MAD relaxed first."], "structure_relaxed_by_PET_MAD": {"cell_angstrom": [[-9.224, 0.0, 0.0], [-3.075, -10.067, 0.0], [0.0, 0.0, 27.446]], "elements": ["Si", "Si", "Si", "C", "C", "C", "Si", "Si", "Si", "Si", "Si", "Si", "C", "C", "C", "C", "C", "C", "Si", "Si", "Si", "C", "C", "C", "Si", "Si", "Si", "C", "C", "C", "Si", "Si", "Si", "Si", "Si", "Si", "C", "C", "C", "C", "C", "C", "Si", "Si", "Si", "C", "C", "C", "Si", "Si", "Si", "C", "C", "C", "Si", "Si", "Si", "Si", "Si", "Si", "C", "C", "C", "C", "C", "C", "Si", "Si", "Si", "C", "C", "C", "Si", "Si", "Si", "C", "C", "C", "Si", "Si", "Si", "Si", "Si", "Si", "C", "C", "C", "C", "C", "C", "Si", "Si", "Si", "C", "C", "C", "Cu", "Cu", "Cu", "Cu", "Cu", "Cu", "Cu", "Cu", "Cu", "Cu", "Cu", "Cu", "Cu", "Cu", "Cu", "Cu", "Cu", "Cu", "Cu", "Cu", "Cu", "Cu", "Cu", "Cu", "Cu", "Cu", "Cu", "Cu", "Cu", "Cu", "Cu", "Cu", "Cu", "Cu", "Cu", "Cu", "Cu", "Cu", "Cu", "Cu", "Cu", "Cu", "Cu", "Cu", "Cu", "Cu", "Cu", "Cu", "Cu", "Cu", "Cu", "Cu", "Cu", "Cu", "Cu", "Cu"], "positions_angstrom": [[-7.687, -2.406, 5.551], [-4.612, -2.406, 5.551], [-1.537, -2.406, 5.551], [-7.687, -0.69, 5.5], [-4.612, -0.69, 5.5], [-1.537, -0.69, 5.5], [-9.224, -9.983, 6.136], [-6.15, -9.983, 6.136], [-3.075, -9.983, 6.136], [-9.224, -5.103, 6.415], [-6.149, -5.103, 6.415], [-3.074, -5.103, 6.415], [-9.224, -8.151, 6.32], [-6.149, -8.151, 6.32], [-3.074, -8.151, 6.32], [-9.224, -3.27, 6.117], [-6.149, -3.27, 6.117], [-3.075, -3.27, 6.117], [-7.686, -7.599, 7.105], [-4.612, -7.599, 7.105], [-10.761, -7.599, 7.105], [-7.687, -5.694, 7.177], [-4.612, -5.694, 7.177], [-10.761, -5.694, 7.177], [-9.224, -2.474, 8.034], [-6.149, -2.474, 8.034], [-3.075, -2.474, 8.034], [-9.224, -0.607, 8.021], [-6.149, -0.607, 8.021], [-3.075, -0.607, 8.021], [-7.687, -10.054, 8.9], [-4.612, -10.054, 8.9], [-10.762, -10.054, 8.9], [-7.687, -5.024, 8.969], [-4.612, -5.024, 8.969], [-1.537, -5.024, 8.969], [-7.687, -8.172, 8.959], [-4.612, -8.172, 8.959], [-10.762, -8.172, 8.959], [-7.687, -3.144, 8.884], [-4.612, -3.144, 8.884], [-1.537, -3.144, 8.884], [-9.224, -7.549, 9.816], [-6.149, -7.549, 9.816], [-3.075, -7.549, 9.816], [-9.224, -5.656, 9.816], [-6.149, -5.656, 9.816], [-3.075, -5.656, 9.816], [-7.686, -2.495, 10.728], [-4.614, -2.493, 10.729], [-1.537, -2.495, 10.727], [-7.685, -0.614, 10.71], [-4.613, -0.612, 10.712], [-1.537, -0.614, 10.708], [-9.226, -10.068, 11.609], [-6.148, -10.068, 11.603], [-3.073, -10.068, 11.604], [-9.222, -5.009, 11.599], [-6.148, -5.011, 11.601], [-3.082, -5.009, 11.602], [-9.23, -8.176, 11.592], [-6.144, -8.179, 11.596], [-3.072, -8.175, 11.598], [-9.226, -3.13, 11.608], [-6.149, -3.129, 11.609], [-3.075, -3.129, 11.61], [-7.691, -7.528, 12.419], [-4.606, -7.529, 12.44], [-10.762, -7.519, 12.445], [-7.68, -5.648, 12.441], [-4.617, -5.645, 12.472], [-10.769, -5.632, 12.447], [-6.154, -2.528, 13.47], [-3.08, -2.527, 13.467], [-9.214, -2.527, 13.464], [-6.151, -0.632, 13.421], [-3.074, -0.634, 13.408], [-9.215, -0.635, 13.398], [-4.609, -0.026, 14.308], [-1.526, -0.056, 14.318], [-7.695, -0.018, 14.322], [-7.678, -4.989, 14.239], [-4.615, -4.985, 14.277], [-1.519, -4.98, 14.241], [-7.682, -8.215, 14.189], [-4.588, -8.224, 14.235], [-10.753, -8.194, 14.229], [-7.687, -3.148, 14.306], [-4.618, -3.134, 14.315], [-1.537, -3.113, 14.346], [-9.198, -7.476, 14.981], [-6.147, -7.515, 14.924], [-3.055, -7.486, 15.011], [-9.211, -5.678, 14.952], [-6.169, -5.701, 15.062], [-3.062, -5.638, 15.048], [-10.564, -7.86, 16.887], [-9.249, -5.472, 16.87], [-7.933, -3.075, 16.341], [-6.625, -1.006, 16.459], [-8.253, -9.062, 16.64], [-6.934, -6.816, 16.932], [-5.777, -4.661, 16.735], [-4.544, -2.519, 16.271], [-3.137, -0.456, 16.475], [-4.749, -8.511, 16.653], [-3.484, -6.241, 16.928], [-11.588, -4.08, 16.48], [-10.412, -1.958, 16.128], [-11.917, -10.042, 16.582], [-12.338, -8.113, 18.46], [-10.975, -5.821, 18.508], [-9.75, -3.59, 18.3], [-8.359, -1.608, 18.351], [-10.075, -9.577, 18.448], [-8.772, -7.335, 18.447], [-7.506, -5.002, 18.47], [-6.182, -2.884, 18.322], [-4.804, -0.867, 18.316], [-6.532, -8.772, 18.407], [-5.233, -6.57, 18.528], [-3.994, -4.335, 18.406], [-2.693, -2.282, 18.267], [-1.335, -0.246, 18.342], [-10.546, -7.66, 20.166], [-9.229, -5.503, 20.166], [-7.911, -3.346, 20.166], [-6.593, -1.189, 20.166], [-8.35, -9.098, 20.166], [-7.032, -6.941, 20.166], [-5.715, -4.784, 20.166], [-4.397, -2.627, 20.166], [-3.079, -0.47, 20.166], [-4.836, -8.379, 20.166], [-3.518, -6.222, 20.166], [-11.425, -4.065, 20.166], [-10.107, -1.908, 20.166], [-11.864, -9.817, 20.166], [-12.304, -8.02, 21.946], [-10.986, -5.862, 21.946], [-9.668, -3.705, 21.946], [-8.35, -1.548, 21.946], [-10.107, -9.458, 21.946], [-8.79, -7.3, 21.946], [-7.472, -5.143, 21.946], [-6.154, -2.986, 21.946], [-4.836, -0.829, 21.946], [-6.593, -8.739, 21.946], [-5.276, -6.582, 21.946], [-3.958, -4.424, 21.946], [-2.64, -2.267, 21.946], [-1.322, -0.11, 21.946]]}, "structure_relaxed_by_DFT": {"cell_angstrom": [[-9.224, 0.0, 0.0], [-3.075, -10.067, 0.0], [0.0, 0.0, 27.446]], "elements": ["Si", "Si", "Si", "C", "C", "C", "Si", "Si", "Si", "Si", "Si", "Si", "C", "C", "C", "C", "C", "C", "Si", "Si", "Si", "C", "C", "C", "Si", "Si", "Si", "C", "C", "C", "Si", "Si", "Si", "Si", "Si", "Si", "C", "C", "C", "C", "C", "C", "Si", "Si", "Si", "C", "C", "C", "Si", "Si", "Si", "C", "C", "C", "Si", "Si", "Si", "Si", "Si", "Si", "C", "C", "C", "C", "C", "C", "Si", "Si", "Si", "C", "C", "C", "Si", "Si", "Si", "C", "C", "C", "Si", "Si", "Si", "Si", "Si", "Si", "C", "C", "C", "C", "C", "C", "Si", "Si", "Si", "C", "C", "C", "Cu", "Cu", "Cu", "Cu", "Cu", "Cu", "Cu", "Cu", "Cu", "Cu", "Cu", "Cu", "Cu", "Cu", "Cu", "Cu", "Cu", "Cu", "Cu", "Cu", "Cu", "Cu", "Cu", "Cu", "Cu", "Cu", "Cu", "Cu", "Cu", "Cu", "Cu", "Cu", "Cu", "Cu", "Cu", "Cu", "Cu", "Cu", "Cu", "Cu", "Cu", "Cu", "Cu", "Cu", "Cu", "Cu", "Cu", "Cu", "Cu", "Cu", "Cu", "Cu", "Cu", "Cu", "Cu", "Cu"], "positions_angstrom": [[-7.687, -2.406, 5.551], [-4.612, -2.406, 5.551], [-1.537, -2.406, 5.551], [-7.687, -0.69, 5.5], [-4.612, -0.69, 5.5], [-1.537, -0.69, 5.5], [-9.224, -9.983, 6.136], [-6.15, -9.983, 6.136], [-3.075, -9.983, 6.136], [-9.224, -5.103, 6.415], [-6.149, -5.103, 6.415], [-3.074, -5.103, 6.415], [-9.224, -8.151, 6.32], [-6.149, -8.151, 6.32], [-3.074, -8.151, 6.32], [-9.224, -3.27, 6.117], [-6.149, -3.27, 6.117], [-3.075, -3.27, 6.117], [-7.686, -7.599, 7.105], [-4.612, -7.599, 7.105], [-10.761, -7.599, 7.105], [-7.687, -5.694, 7.177], [-4.612, -5.694, 7.177], [-10.761, -5.694, 7.177], [-9.224, -2.474, 8.034], [-6.149, -2.474, 8.034], [-3.075, -2.474, 8.034], [-9.224, -0.607, 8.021], [-6.149, -0.607, 8.021], [-3.075, -0.607, 8.021], [-7.687, -10.054, 8.9], [-4.612, -10.054, 8.9], [-10.762, -10.054, 8.9], [-7.687, -5.024, 8.969], [-4.612, -5.024, 8.969], [-1.537, -5.024, 8.969], [-7.687, -8.172, 8.959], [-4.612, -8.172, 8.959], [-10.762, -8.172, 8.959], [-7.687, -3.144, 8.884], [-4.612, -3.144, 8.884], [-1.537, -3.144, 8.884], [-9.224, -7.549, 9.816], [-6.149, -7.549, 9.816], [-3.075, -7.549, 9.816], [-9.224, -5.656, 9.816], [-6.149, -5.656, 9.816], [-3.075, -5.656, 9.816], [-7.685, -2.499, 10.719], [-4.613, -2.497, 10.719], [-1.536, -2.498, 10.716], [-7.683, -0.619, 10.708], [-4.613, -0.616, 10.71], [-1.535, -0.618, 10.706], [-9.225, -10.071, 11.608], [-6.147, -10.07, 11.596], [-3.071, -10.071, 11.598], [-9.222, -5.012, 11.586], [-6.147, -5.015, 11.59], [-3.081, -5.012, 11.59], [-9.229, -8.182, 11.588], [-6.142, -8.184, 11.594], [-3.071, -8.181, 11.596], [-9.225, -3.135, 11.596], [-6.148, -3.135, 11.6], [-3.073, -3.134, 11.597], [-7.69, -7.534, 12.41], [-4.604, -7.535, 12.436], [-10.759, -7.523, 12.435], [-7.682, -5.656, 12.425], [-4.614, -5.655, 12.458], [-10.768, -5.638, 12.433], [-6.148, -2.531, 13.452], [-3.075, -2.528, 13.443], [-9.212, -2.532, 13.444], [-6.145, -0.639, 13.414], [-3.069, -0.64, 13.389], [-9.211, -0.642, 13.384], [-4.6, -0.033, 14.303], [-1.522, -0.075, 14.312], [-7.692, -0.029, 14.321], [-7.677, -4.998, 14.214], [-4.613, -4.992, 14.252], [-1.522, -4.986, 14.218], [-7.676, -8.222, 14.171], [-4.58, -8.238, 14.233], [-10.745, -8.207, 14.205], [-7.683, -3.162, 14.275], [-4.609, -3.144, 14.288], [-1.535, -3.118, 14.322], [-9.196, -7.498, 14.979], [-6.148, -7.521, 14.914], [-3.038, -7.502, 15.002], [-9.213, -5.691, 14.914], [-6.168, -5.705, 15.022], [-3.064, -5.65, 15.017], [-10.544, -7.789, 16.884], [-9.252, -5.507, 16.828], [-7.937, -3.14, 16.316], [-6.679, -1.028, 16.425], [-8.292, -9.085, 16.647], [-6.942, -6.854, 16.917], [-5.771, -4.695, 16.7], [-4.569, -2.518, 16.239], [-3.178, -0.435, 16.447], [-4.768, -8.507, 16.619], [-3.462, -6.226, 16.896], [-11.567, -4.065, 16.457], [-10.432, -1.915, 16.112], [-11.902, -9.969, 16.55], [-12.345, -8.117, 18.401], [-10.973, -5.805, 18.467], [-9.734, -3.589, 18.228], [-8.358, -1.6, 18.294], [-10.084, -9.569, 18.39], [-8.766, -7.336, 18.432], [-7.507, -5.007, 18.408], [-6.185, -2.899, 18.268], [-4.815, -0.883, 18.272], [-6.534, -8.786, 18.366], [-5.228, -6.57, 18.466], [-3.992, -4.321, 18.341], [-2.688, -2.278, 18.236], [-1.329, -0.252, 18.276], [-10.547, -7.661, 20.086], [-9.229, -5.504, 20.086], [-7.911, -3.347, 20.086], [-6.593, -1.19, 20.086], [-8.35, -9.099, 20.086], [-7.033, -6.942, 20.086], [-5.715, -4.785, 20.086], [-4.397, -2.628, 20.086], [-3.08, -0.471, 20.086], [-4.836, -8.38, 20.086], [-3.519, -6.223, 20.086], [-11.425, -4.066, 20.086], [-10.107, -1.909, 20.086], [-11.864, -9.818, 20.086], [-12.304, -8.02, 21.866], [-10.986, -5.863, 21.866], [-9.668, -3.706, 21.866], [-8.35, -1.549, 21.866], [-10.107, -9.459, 21.866], [-8.79, -7.302, 21.866], [-7.472, -5.144, 21.866], [-6.154, -2.987, 21.866], [-4.836, -0.83, 21.866], [-6.594, -8.74, 21.866], [-5.276, -6.582, 21.866], [-3.958, -4.425, 21.866], [-2.64, -2.268, 21.866], [-1.322, -0.111, 21.866]]}, "run_times": ["search of a film's placings with PET-MAD (152 atoms): 109 s on 16 vCPUs (Intel Xeon).", "r²SCAN+rVV10 relaxation of a slab, 5 runs (56 to 152 atoms): 81 to 570 s each on 16 vCPUs (AMD EPYC, Intel Xeon).", "r²SCAN+rVV10 levels of a slab (152 atoms): 110 s on 16 vCPUs (AMD EPYC)."]}